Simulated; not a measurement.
{"formula": "In2AlSb3", "space_group": "I-4m2", "property": "point defect", "of": {"defect": "Sn on In's site"}, "method": {"name": "HSE06 supercell at one k-point, with the atoms held where r²SCAN+rVV10 left them after a search in PBEsol, and corrected for its size", "program": "VASP 6.6.1, with our DFT code for the band gap and the permittivities, and pydefect 0.10.1 for the correction", "known_error": "Twenty donors' levels were 0.13 eV from measured ones on average, but the eight deeper than 0.1 eV were 0.3 off and the worst 1.2."}, "notes": ["Charges from +1 to −3 were calculated, in a supercell of 54 atoms whose images lie 13.6 Å apart. There, at one mean-value k-point, away from Γ, VASP relaxed 19 defect structures with PBEsol, and then, with r²SCAN+rVV10, the best at each charge that the defect held. A relaxation stops, often at its first step in the second functional, once it is predicted to gain under 4 meV more in the first or 8 meV in the second, and that gain is counted. One that runs out of steps may have up to 50 meV left. The size correction (after Kumagai and Oba) uses a static permittivity of 14.4 to 14.7 by axis.", "Only the nearest neighbours are listed, so longer bonds may be left out.", "A shallow level's depth isn't the hybrid's own, since the model takes its mass and permittivity from the study in r²SCAN.", "The remaining notes are on the crystal's structure and ground state.", "Without spin–orbit coupling, a narrow gap in r²SCAN+rVV10 of a compound of Sb, Te, Hg or Tl can be too wide as well as too narrow.", "With spin–orbit coupling a gap in r²SCAN+rVV10 is usually too narrow, so it needn't be nearer the real one than the gap without."], "caution": "Some of these results are doubtful; see the notes after them.", "values": {"host_band_gap_eV": 0.94, "stable_charges": [1, 0], "transition_levels": [{"charges": "+1/0", "above_valence_band_eV": 0.94, "below_conduction_band_eV": 0.0, "kind": "shallow donor"}]}, "structure": {"cell": {"a": 4.519, "c": 19.214}, "sites": [["In", "4e", 0, 0, 0.3365], ["Al", "2a", 0, 0, 0], ["Sb", "2c", 0, 0.5, 0.25], ["Sb", "4f", 0, 0.5, 0.5762]], "relaxed_in": "r²SCAN+rVV10", "starting_structure": "a calculated one, made by putting other elements into a structure from the Materials Project or the Crystallography Open Database and relaxing it with the learned potential PET-OMat"}, "ground_state": {"method": "r²SCAN+rVV10", "program": "our DFT code", "energy_above_hull_meV_per_atom": 8, "magnetic_order": "none"}, "notes_on_the_results": {"notes": ["VASP then ran HSE06 on three of the defect's structures and on the perfect cell, with the atoms held. Those are the states that were stable in r²SCAN or might become so, and the hybrid hasn't tested any other charge. The valence-band top is the perfect cell's highest level, moved by r²SCAN's step from its k-point to the true top, and the gap of 0.9 eV is HSE06's by our DFT code. These values leave out spin–orbit coupling, which narrows the ground state's gap by 0.21 eV.", "As the Fermi level rises through the gap, the defect's charge goes from +1 to 0. (+1/0) is shallow: no deeper state of its electron was found, and a hydrogen-like model with a calculated band mass of 0.073 free-electron masses binds it by under 0.01 eV. No negative state was found to be stable in the gap (though the crossing (+1/−1) lies only 0.30 eV inside the conduction band).", "Counting from the valence-band top, the study from r²SCAN+rVV10's energies, in the same gap, has (+1/0) shallow, under 0.01 eV from the conduction-band bottom by a hydrogen-like model.", "At a charge of +1, it has 4 Sb at 2.84 Å, where In had 4 Sb at 2.81 Å.", "At a charge of −3 at least one starting structure didn't settle, or rearranged the whole cell, and is left out."]}, "run_times": {"this_property": ["Our DFT code, r²SCAN single point, 2 runs (6 atoms): 7 s (75 k-points) and 12 s (243 k-points) on 4 vCPUs (AMD EPYC).", "Our DFT code, r²SCAN single point with band energies, 3 runs (6 atoms, 147 k-points): from 7 s (bands at 4 k-points) to 18 s (bands at 65 k-points) on 4 vCPUs (AMD EPYC), summing to 33 s.", "Our DFT code, HSE06 single point (6 atoms, 72 k-points): 26 s on 16 vCPUs (AMD EPYC).", "Our DFT code, r²SCAN DFPT Γ-point phonons, permittivity and Born charges with their ground state (6 atoms, 243 k-points, further k-points of its own for the field's response): 49 s on 16 vCPUs (AMD EPYC).", "pydefect, finite-size charge corrections, 28 runs: 2 to 3 s each on 4 vCPUs, summing to 60 s.", "Its runs, timed or not, include those on the perfect crystal, and the semilocal search for the defect's structures."]}}